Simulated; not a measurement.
{"formula": "C4H12Cl3N4O2Rh", "space_group": "P-1", "property": "effective masses", "method": {"name": "r²SCAN+rVV10 without spin–orbit coupling or phonons, as the bare bands' conductivity masses, averaged over each edge's carriers at 300 K", "program": "The DFT code and BoltzTraP2 26.3.1"}, "notes": ["A carrier's mass is the harmonic mean over directions.", "The distance to the next band is the least at one k-point, among the states within 0.1 eV of the edge.", "A density-of-states mass gives the effective density of states at 300 K, and can lie under the conductivity mass where a band isn't parabolic.", "Values are capped at 50 mₑ. A heavier mass is only rough, and the interpolation's noise can make it far too light.", "Coordinates of k are in the reciprocal axes of the conventional cell.", "The remaining notes are on the crystal's structure and ground state.", "In a crystal of molecules, the gap in r²SCAN+rVV10 was typically 35 to 45% narrower than by G₀W₀ in our tests."], "structure": {"cell": {"a": 8.354, "b": 8.392, "c": 8.566, "alpha": 87.77, "beta": 79.98, "gamma": 81.58}, "sites": [["Rh", "1a", 0, 0, 0], ["Rh", "1g", 0, 0.5, 0.5], ["C", "2i", 0.2702, 0.4025, 0.6552], ["C", "2i", 0.3314, 0.8676, 0.903], ["C", "2i", 0.413, 0.3155, 0.7181], ["C", "2i", 0.496, 0.8065, 0.8146], ["O", "2i", 0.2485, 0.5612, 0.6814], ["O", "2i", 0.3198, 0.8458, 0.0598], ["N", "2i", 0.1036, 0.6465, 0.6238], ["N", "2i", 0.1511, 0.8883, 0.1442], ["N", "2i", 0.1731, 0.3426, 0.5815], ["N", "2i", 0.207, 0.934, 0.8445], ["H", "2i", 0.0281, 0.6875, 0.7279], ["H", "2i", 0.1234, 0.7765, 0.1865], ["H", "2i", 0.1486, 0.743, 0.5607], ["H", "2i", 0.1687, 0.9507, 0.2403], ["H", "2i", 0.199, 0.2216, 0.5583], ["H", "2i", 0.224, 0.9476, 0.7231], ["H", "2i", 0.3887, 0.322, 0.8473], ["H", "2i", 0.4076, 0.1532, 0.1321], ["H", "2i", 0.4349, 0.1901, 0.6823], ["H", "2i", 0.4931, 0.1531, 0.3086], ["H", "2i", 0.523, 0.3709, 0.6746], ["H", "2i", 0.5152, 0.675, 0.8197], ["Cl", "2i", 0.0927, 0.2442, 0.0353], ["Cl", "2i", 0.1949, 0.5362, 0.2747], ["Cl", "2i", 0.2402, 0.9724, 0.4729]], "relaxed_in": "r²SCAN+rVV10", "starting_structure": "a measured one from the Crystallography Open Database"}, "values": {"electron_mass_mₑ": 11, "electron_masses_by_direction_mₑ": {"at 16° from the normal to the bc plane": 6.3, "at 13° from [011]": 10, "at 17° from [01−1]": "over 50"}, "electron_density_of_states_mass_mₑ": 8.7, "effective_density_of_conduction_states_at_300_K_per_cm3": 6.5e+20, "conduction_bottom_at": "zone-boundary point k = (0.5, 0.5, 0.5)", "distance_to_the_next_conduction_band_eV": 0.06, "hole_mass_mₑ": 7.2, "hole_masses_by_direction_mₑ": {"at 3° from [01−1]": 5.1, "at 4° from [011]": 6.4, "at 4° from the normal to the bc plane": 16}, "hole_density_of_states_mass_mₑ": 6.7, "effective_density_of_valence_states_at_300_K_per_cm3": 4.4e+20, "valence_top_at": "zone-boundary point k = (0, 0.5, 0.5)", "distance_to_the_next_valence_band_eV": 0.02}, "ground_state": {"method": "r²SCAN+rVV10", "program": "dft", "energy_above_hull_meV_per_atom": 253, "magnetic_order": "none"}, "notes_on_the_results": {"notes": ["Electrons, whose edge lies at the zone-boundary point k = (0.5, 0.5, 0.5): 6.33 mₑ at 16° from the normal to the bc plane, 10.3 at 13° from [011] and 70 at 17° from [01−1], with a harmonic mean of 11.1. Their density-of-states mass, with all bands and valleys, is 8.74 mₑ. At the edge's own wavevector, the next band lies 0.21 eV higher. Among the states within 0.1 eV of the edge, that vertical distance falls to about 0.06 eV."], "on_the_method": {"known_error": "We have no test on crystals of molecules or on bands as narrow as its electrons' and holes', whose masses depend strongly on the functional, and whose real carriers often hop as small polarons."}}, "run_times": {"this_property": ["r²SCAN+rVV10 single point with band energies, 5 runs (52 atoms, 3×3×3 k-mesh): from 18 s (bands at 50 k-points) to 59 s (bands at 256 k-points) on 16 vCPUs, summing to 3.4 min.", "BoltzTraP2, band interpolation and Boltzmann transport (52 atoms, 6 bands, 563 irreducible k-points): 6 s on 4 vCPUs (AMD EPYC).", "Together these used 54 vCPU-minutes."]}}